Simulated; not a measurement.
{"formula": "BaAl2S4", "space_group": "P4/nbm", "property": "effective masses", "method": {"name": "r²SCAN+rVV10 without spin–orbit coupling or phonons, as the bare bands' conductivity masses, averaged over each edge's carriers at 300 K", "program": "The DFT code and BoltzTraP2 26.3.1", "known_error": "In our tests against HSE06 with spin–orbit coupling, r²SCAN's mean masses were 8% off for the electrons of 12 semiconductors and 13% off for the holes of nine, which were mostly too light."}, "notes": ["A carrier's mass is the harmonic mean over directions.", "The distance to the next band is the least at one k-point, among the states within 0.1 eV of the edge.", "Coordinates of k are in the reciprocal axes of the conventional cell.", "The remaining notes are on the crystal's structure and ground state.", "The gap in r²SCAN+rVV10 is typically 20 to 30% too narrow, by our tests."], "caution": "Some of these results are doubtful; see the notes after them.", "values": {"electron_mass_mₑ": 0.7, "electron_masses_by_direction_mₑ": {"in the ab plane": 0.89, "along c": 0.5}, "electron_density_of_states_mass_mₑ": 0.67, "effective_density_of_conduction_states_at_300_K_per_cm3": 1.4e+19, "conduction_bottom_at": "Γ", "distance_to_the_next_conduction_band_eV": 0.09, "hole_mass_mₑ": 1.5, "hole_masses_by_direction_mₑ": {"in the ab plane": 1.4, "along c": 1.9}, "hole_density_of_states_mass_mₑ": 3.9, "effective_density_of_valence_states_at_300_K_per_cm3": 2e+20, "valence_top_at": "near k = (0.1, 0.1, 0)", "distance_to_the_next_valence_band_eV": 0.0}, "structure": {"origin_choice": 2, "cell": {"a": 7.74, "c": 5.894}, "sites": [["Ba", "2a", 0.25, 0.25, 0], ["Al", "2c", 0.75, 0.25, 0], ["Al", "2d", 0.75, 0.25, 0.5], ["S", "8m", 0.0934, 0.9066, 0.2491]], "relaxed_in": "r²SCAN+rVV10", "starting_structure": "a calculated one from the Open Quantum Materials Database"}, "ground_state": {"method": "r²SCAN+rVV10", "program": "dft", "energy_above_hull_meV_per_atom": 6, "magnetic_order": "none"}, "notes_on_the_results": {"notes": ["The valence band comes within 0.02 eV of its top at Γ too.", "HSE06 puts the conduction bottom at Z, so the electrons' masses may differ from these.", "HSE06 puts the valence top at Γ, so the holes' masses may differ from these.", "The remaining notes are on the crystal's structure and ground state.", "The crystal lies 6 meV per atom above another structure of this formula, one from OQMD in space group Fddd."]}, "run_times": {"this_property": ["r²SCAN+rVV10 single point with band energies, 2 runs (14 atoms, 36 k-points): 8 s (bands at 1 k-point) and 10 s (bands at 26 k-points) on 4 vCPUs (AMD EPYC).", "r²SCAN+rVV10 single point with band energies, 5 runs (14 atoms, 36 k-points): from 11 s (bands at 113 k-points) to 18 s (bands at 320 k-points) on 16 vCPUs (AMD EPYC), summing to 70 s.", "BoltzTraP2, band interpolation and Boltzmann transport (14 atoms, 7 bands, 482 irreducible k-points): 9 s on 4 vCPUs (AMD EPYC).", "Together these used 20 vCPU-minutes."]}}